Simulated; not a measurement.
{"formula": "Cs2Y2Te3Se", "space_group": "P3m1", "property": "refractive index and optical absorption", "method": {"name": "r²SCAN with spin–orbit coupling, by independent particles, with the shift that would give HSE06's gap without the coupling, and without excitons, local fields or phonons", "program": "dft", "known_error": "In our tests it missed 15 measured gaps of compounds of Tl, Pb or Bi by 0.4 eV on average, mostly too low, and eight refractive indices were 4% too high."}, "notes": ["Each transition is smeared by 0.1 eV, which limits how well an onset is placed.", "The onsets share the error of HSE06's gap. In our tests on 150 semiconductors to which it gave 1 to 4 eV, HSE06 missed the measured gap by 0.3 eV on average, and was up to about 1 eV too narrow in ionic ones.", "The remaining notes are on the crystal's structure and ground state.", "The gap in r²SCAN+rVV10 is typically 20 to 30% too narrow, by our tests.", "With spin–orbit coupling a gap in r²SCAN+rVV10 is usually too narrow, so it needn't be nearer the real one than the gap without."], "structure": {"cell": {"a": 4.421, "c": 17.453}, "sites": [["Cs", "1a", 0, 0, 0], ["Cs", "1b", "1/3", "2/3", 0.487], ["Y", "1c", "2/3", "1/3", 0.2298], ["Y", "1c", "2/3", "1/3", 0.7436], ["Te", "1a", 0, 0, 0.33], ["Te", "1a", 0, 0, 0.6444], ["Te", "1b", "1/3", "2/3", 0.8429], ["Se", "1b", "1/3", "2/3", 0.1466]], "relaxed_in": "r²SCAN+rVV10", "starting_structure": "a calculated one from the Open Quantum Materials Database"}, "values": {"refractive_index_at_long_wavelengths": 2.43, "electronic_permittivity": 5.93, "refractive_index_at_589_nm": 2.72, "refractive_index_at_589_nm_by_polarisation": {"across c": 2.78, "along c": 2.59}, "birefringence_at_long_wavelengths": 0.091, "birefringence_at_589_nm": 0.192, "abbe_number": null, "onset_of_direct_absorption_at_1_per_μm_eV": 2.57, "onset_above_band_gap_eV": 0.99, "onset_of_direct_absorption_at_10_per_μm_eV": 2.72, "direct_absorption_at_589_nm_per_μm": 0, "efficiency_of_an_ideal_solar_cell_0.5_μm_thick_by_direct_absorption_percent": 6.5}, "ground_state": {"method": "r²SCAN+rVV10", "program": "dft", "energy_above_hull_meV_per_atom": 11, "magnetic_order": "none"}, "notes_on_the_results": {"notes": ["Every transition is moved up by 0.34 eV, which without the coupling would make the least direct gap 2.64 eV, as in HSE06. The coupling narrows r²SCAN's least direct gap by 0.28 eV, to 2.01 eV, which the shift makes 2.35 eV. It narrows r²SCAN's band gap by 0.28 eV, and the same change turns the 1.86 eV in HSE06 into 1.58 eV.", "The polarisations' onsets lie close together: their spread, from where one reaches 1 per μm to where all do, is 0.05 eV.", "Up to 9 eV, the mean ε₂, smoothed by 0.1 eV, has peaks of 6.4 at 3.2 eV and 8.1 at 5.9 eV.", "The mean index rises by 0.4549 from 656 to 486 nm, for an Abbe number of 3.8, which doesn't count, since the crystal absorbs at or near those wavelengths.", "Sunlight (AM1.5G) offers 26.1 mA/cm² above the band gap of 1.58 eV, of which a film 500 nm thick on a mirror, with no reflection at its front, absorbs 5.7 by direct transitions. With only the radiative loss of a perfect absorber with that gap, a film's efficiency would be 6.5%. With so indirect a gap a real film also absorbs with a phonon's help, as silicon does, and could be far more efficient.", "Without the coupling, by the same functional and shift, absorption would reach 1 per μm at 2.72 eV, which is 0.86 eV above its band gap of 1.86 eV; the spread between polarisations would be 0.20 eV; the index at 589 nm would be 2.69; a film's efficiency would be 5.6%."]}, "run_times": {"this_property": ["r²SCAN single point, 2 runs (8 atoms): 9 s (36 k-points) and 25 s (225 k-points) on 4 vCPUs (Intel Xeon).", "r²SCAN single point with band energies, 3 runs (8 atoms, 36 k-points): from 12 s (bands at 12 k-points) to 23 s (bands at 50 k-points) on 4 vCPUs (Intel Xeon), summing to 52 s.", "HSE06 single point with band energies (8 atoms, 72 k-points, bands at 1 k-point): 42 s on 16 vCPUs (Intel Xeon).", "r²SCAN+SOC single point with band energies (8 atoms, 36 k-points, with a search for the band edges over many further k-points): 10 s on 16 vCPUs (Intel Xeon).", "r²SCAN+SOC single point with independent-particle optics (8 atoms, 72 k-points, 4,608-point k-mesh for the optics, 226 bands): 21 min on 16 vCPUs (Intel Xeon).", "r²SCAN single point with independent-particle optics (8 atoms, 72 k-points, 4,608-point k-mesh for the optics, 113 bands): 1.7 min on 16 vCPUs (Intel Xeon).", "r²SCAN single point with independent-particle optics (8 atoms, 98 k-points, 113 bands, k·p interpolation between the k-points): 86 s on 4 vCPUs (Intel Xeon).", "Together these used 6.5 vCPU-hours."]}}